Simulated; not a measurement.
{"series": "Core levels after adsorption of the compounds MF4 on bare NiAl(110)", "what_changes": "the central atom M", "about": "These values are gathered from the members' own records, and the series may have further members that aren't given here. A pair of members is compared in the methods that have both. The methods disagree on it if two put it in opposite orders, each by more than any stated margin, and it's otherwise too close to tell if one is within that margin. Signs are counted likewise. A percentage is null where the mean size is within the margin. Agreement between methods doesn't show that they're right.", "quantities": [{"quantity": "shift of the named atom's line from the free molecule's, in eV", "methods_and_checks": ["Plane-wave PAW DFT in VASP 6.6.1, as the difference of total energies with and without a core hole, corrected on a surface for the hole's periodic images. Each functional takes the same structure, which r²SCAN+rVV10 in our DFT code relaxed, mostly from a learned potential's proposal. Each element's binding energies are tied to one measured line, so the functionals' agreement on their size shows little, and it's their changes between members that test them. The runs have a frozen core, and on our test molecules r²SCAN's 2p shifts of Al, Si, P and S were on average 6 to 7% larger than all-electron PySCF's, by up to 0.6 eV, and some metals' were off by as large a share or more. A small shift whose initial- and final-state parts nearly cancel can be off by a larger one. A member with unlike atoms of an element gives the sort that its note names. Unless the quantity names an element, that atom can be of another element from one member to the next, as the one that binds comes first. Outside metals each face has its own zero, its vacuum level, so a change of binding energy between faces includes that of their potentials, and spectra wouldn't show it as it stands. Members can differ in their site and coverage, and their own records have the known errors."], "members": [{"member": "SiF4", "note": "2p3/2 of Si in SiF4, bonded to 4 F, and to Ni of the surface; counted from free SiF4's Si bonded to 4 F; its own record has a doubt; its sort is unchecked against measurements", "r²SCAN": -4.96, "RPBE": -4.92, "PBEsol": -4.8}, {"member": "TiF4", "note": "2p3/2 of Ti in TiF4, bonded to 4 F, and to Ni of the surface; counted from free TiF4's Ti bonded to 4 F; its own record has a doubt; its sort is unchecked against measurements. The runs have no spin, and for such a Ti cases with and without spin compare poorly.", "RPBE": -6.63, "PBEsol": -6.47}]}, {"quantity": "F 1s binding energy from the Fermi level, in eV", "methods_and_checks": ["Plane-wave PAW DFT in VASP 6.6.1, as the difference of total energies with and without a core hole, corrected on a surface for the hole's periodic images. Each functional takes the same structure, which r²SCAN+rVV10 in our DFT code relaxed, mostly from a learned potential's proposal. Each element's binding energies are tied to one measured line, so the functionals' agreement on their size shows little, and it's their changes between members that test them. The runs have a frozen core, and on our test molecules r²SCAN's 2p shifts of Al, Si, P and S were on average 6 to 7% larger than all-electron PySCF's, by up to 0.6 eV, and some metals' were off by as large a share or more. A small shift whose initial- and final-state parts nearly cancel can be off by a larger one. A member with unlike atoms of an element gives the sort that its note names. Unless the quantity names an element, that atom can be of another element from one member to the next, as the one that binds comes first. Outside metals each face has its own zero, its vacuum level, so a change of binding energy between faces includes that of their potentials, and spectra wouldn't show it as it stands. Members can differ in their site and coverage, and their own records have the known errors."], "members": [{"member": "SiF4", "note": "1s of F in SiF4, bonded to Si, and to Al of the surface; its own record has a doubt; its sort is unchecked against measurements", "r²SCAN": 685.06, "RPBE": 684.98, "PBEsol": 685.09}, {"member": "TiF4", "note": "1s of F in TiF4, bonded to Ti, and to Al of the surface; its sort is unchecked against measurements", "r²SCAN": 685.18, "RPBE": 685.06, "PBEsol": 685.17}], "agreement": {"margin": 0.1, "all methods": {"on_each_member's_sign": {"agree": 2, "disagree": 0}, "on_each_pair's_order": {"agree": 0, "disagree": 0, "too_close_to_tell": 1}}, "RPBE against r²SCAN": {"on_each_member's_sign": {"agree": 2, "disagree": 0}, "on_each_pair's_order": {"agree": 0, "disagree": 0, "too_close_to_tell": 1}, "mean_difference": -0.1, "mean_absolute_difference_as_percent_of_the_mean_size": 0.0, "mean_absolute_difference_in_changes_between_members_as_percent_of_their_mean_size": 33.3}, "PBEsol against r²SCAN": {"on_each_member's_sign": {"agree": 2, "disagree": 0}, "on_each_pair's_order": {"agree": 0, "disagree": 0, "too_close_to_tell": 1}, "mean_difference": 0.01, "mean_absolute_difference_as_percent_of_the_mean_size": 0.0, "mean_absolute_difference_in_changes_between_members_as_percent_of_their_mean_size": 33.3}}}, {"quantity": "shift from the substrate's own line, of a surface atom that the species has changed, in eV", "methods_and_checks": ["Plane-wave PAW DFT in VASP 6.6.1, as the difference of total energies with and without a core hole, corrected on a surface for the hole's periodic images. Each functional takes the same structure, which r²SCAN+rVV10 in our DFT code relaxed, mostly from a learned potential's proposal. Each element's binding energies are tied to one measured line, so the functionals' agreement on their size shows little, and it's their changes between members that test them. The runs have a frozen core, and on our test molecules r²SCAN's 2p shifts of Al, Si, P and S were on average 6 to 7% larger than all-electron PySCF's, by up to 0.6 eV, and some metals' were off by as large a share or more. A small shift whose initial- and final-state parts nearly cancel can be off by a larger one. A member with unlike atoms of an element gives the sort that its note names. Unless the quantity names an element, that atom can be of another element from one member to the next, as the one that binds comes first. Outside metals each face has its own zero, its vacuum level, so a change of binding energy between faces includes that of their potentials, and spectra wouldn't show it as it stands. Members can differ in their site and coverage, and their own records have the known errors."], "members": [{"member": "SiF4", "note": "2p3/2 of surface Ni bonded to 6 Al and 4 Ni, and to Si of the species; its own record has a doubt; its sort is unchecked against measurements", "r²SCAN": 0.49, "RPBE": 0.44, "PBEsol": 0.42}, {"member": "TiF4", "note": "2p3/2 of surface Ni bonded to 6 Al and 3 Ni, and to Ti of the species; its sort is unchecked against measurements", "r²SCAN": 0.63, "RPBE": 0.56, "PBEsol": 0.54}], "agreement": {"margin": 0.1, "all methods": {"on_each_member's_sign": {"agree": 2, "disagree": 0}, "on_each_pair's_order": {"agree": 1, "disagree": 0}}, "RPBE against r²SCAN": {"on_each_member's_sign": {"agree": 2, "disagree": 0}, "on_each_pair's_order": {"agree": 1, "disagree": 0}, "mean_difference": -0.06, "mean_absolute_difference_as_percent_of_the_mean_size": 10.7, "mean_absolute_difference_in_changes_between_members_as_percent_of_their_mean_size": 14.3}, "PBEsol against r²SCAN": {"on_each_member's_sign": {"agree": 2, "disagree": 0}, "on_each_pair's_order": {"agree": 1, "disagree": 0}, "mean_difference": -0.08, "mean_absolute_difference_as_percent_of_the_mean_size": 14.3, "mean_absolute_difference_in_changes_between_members_as_percent_of_their_mean_size": 14.3}}}]}